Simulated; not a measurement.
{"formula": "FeV2S4", "space_group": "P1", "property": "relaxed structure and formation energy", "method": {"name": "r²SCAN", "program": "dft", "known_error": "On compounds other than oxides and halides in our tests, it missed measured formation enthalpies by 0.06 eV per atom and volumes by 1.6% on average. Its competing phases and elements may have used any of our builds. Put on one zero, their energies agreed within 0.13 meV per atom in nine of ten, but about one magnetic run in fifty ended in another state."}, "notes": ["DFT took every step of the relaxation. No distortion of lower symmetry was looked for, except any that an order of spins or orbitals brings, so the crystal may be unstable against one.", "The hull is built from a list of measured and predicted phases of these elements, in the same method. Most of those were relaxed by a learned potential and then loosely by DFT, which in a few left the potential's cell as it was.", "In our tests the cohesive energies of 22 transition metals missed by 0.4 eV per atom on average, and a compound carries its elements' errors in proportion.", "A label such as Fe1 counts that element's sites, in the structure's order.", "The formation energy is relative to ferromagnetic bcc Fe, bcc V and orthorhombic S₈.", "r²SCAN's large moments can open a gap in a chalcogenide or pnictide of Fe, Co or Ni that is really a metal, as FeSe is, though a real gap may also be over twice as wide.", "r²SCAN can choose the wrong magnetic order, or give one to a crystal that really has none."], "caution": "Some of these results are doubtful; see the notes after them.", "values": {"formation_energy_eV_per_atom": -1.032, "energy_above_hull_meV_per_atom": 22, "cohesive_energy_eV_per_atom": 4.72, "band_gap_eV": 0.12, "gap_is_direct": false, "least_direct_gap_eV": 0.21, "density_g_per_cm3": 4.09, "volume_Å3_per_atom": 16.59, "magnetic_order": "ferrimagnetic", "kind_of_order_is_decided_in_this_method": true, "net_moment_μB_per_formula_unit": 0.0, "dimensions_of_bonding": 3, "is_polar": true, "nearest_neighbours_Å": {"Fe–S": 2.29, "V–S": 2.33}, "neighbours": {"Fe1 and Fe4": "6 S at 2.29 to 2.71 Å and 3 V at 2.85 to 3.06 Å [FeS₆ octahedron, uneven bonds, angles 74 to 103°]", "Fe2 and Fe3": "6 S at 2.38 to 2.55 Å and 2 V at 2.78 to 3.02 Å [FeS₆ octahedron, angles 84 to 94°]", "V1, V2, V3, V4, V5 and V6": "6 S at 2.34 to 2.53 Å, 1 Fe at 2.78 to 3.03 Å and 2 V at 3.01 to 3.22 Å [VS₆ octahedron, angles 79 to 101°]", "V7 and V8": "6 S at 2.33 to 2.57 Å, 2 Fe at 2.96 to 3.06 Å and 1 V at 3.01 to 3.05 Å [VS₆ octahedron, uneven bonds, angles 79 to 99°]", "S1, S5, S10, S12, S13 and S16": "3 V at 2.33 to 2.44 Å and 1 Fe at 2.29 to 2.49 Å", "S2, S7, S11 and S14": "2 Fe at 2.43 to 2.67 Å and 3 V at 2.49 to 2.53 Å", "S3 and S15": "2 Fe (1 at 2.35 to 2.38 and 1 at 2.67 to 2.71 Å) and 3 V at 2.41 to 2.52 Å", "S4": "2 Fe at 2.30 and 2.51 Å and 2 V at 2.33 and 2.35 Å", "S6": "2 Fe at 2.33 and 2.58 Å and 3 V (1 at 2.44, 1 at 2.51 and 1 at 2.53 Å)", "S8": "3 V (1 at 2.36, 1 at 2.37 and 1 at 2.42 Å) and 1 Fe at 2.50 Å", "S9": "1 Fe at 2.48 Å and 4 V at 2.51 to 2.57 Å"}, "shortest_distances_of_other_pairs_Å": {"Fe–Fe": 3.53}, "lowest_mixture_of_other_formulas": [{"formula": "V3S4", "space_group": "C2/m", "share_of_atoms": 0.667, "formation_energy_eV_per_atom": -1.304, "structure_is_from": "the Materials Project"}, {"formula": "Fe4S5", "space_group": "P4/n", "share_of_atoms": 0.286, "formation_energy_eV_per_atom": -0.563, "structure_is_from": "Alexandria"}, {"formula": "FeS2", "space_group": "Pnnm", "share_of_atoms": 0.048, "formation_energy_eV_per_atom": -0.518, "structure_is_from": "the Materials Project"}], "energy_above_that_mixture_meV_per_atom": 22}, "structure": {"cell": {"a": 6.503, "b": 6.695, "c": 11.966, "alpha": 88.64, "beta": 89.22, "gamma": 63.08}, "sites": [["Fe", "1a", 0, 0, 0], ["Fe", "1a", 0.0322, 0.4452, 0.2296], ["Fe", "1a", 0.2901, 0.1851, 0.4856], ["Fe", "1a", 0.5468, 0.9078, 0.7523], ["V", "1a", 0.0512, 0.8993, 0.4809], ["V", "1a", 0.2613, 0.7082, 0.2394], ["V", "1a", 0.301, 0.6516, 0.7245], ["V", "1a", 0.5123, 0.4619, 0.4904], ["V", "1a", 0.5495, 0.3925, 0.9745], ["V", "1a", 0.7637, 0.2236, 0.7411], ["V", "1a", 0.778, 0.6958, 0.9752], ["V", "1a", 0.8072, 0.1379, 0.2267], ["S", "1a", 0.1452, 0.5508, 0.5671], ["S", "1a", 0.1579, 0.0425, 0.6508], ["S", "1a", 0.16, 0.5658, 0.0656], ["S", "1a", 0.1705, 0.0585, 0.155], ["S", "1a", 0.4021, 0.3, 0.8158], ["S", "1a", 0.3951, 0.7887, 0.9026], ["S", "1a", 0.4144, 0.3198, 0.3174], ["S", "1a", 0.4144, 0.8109, 0.3994], ["S", "1a", 0.6522, 0.537, 0.1455], ["S", "1a", 0.6486, 0.0485, 0.0672], ["S", "1a", 0.6635, 0.0751, 0.5711], ["S", "1a", 0.6655, 0.5684, 0.6483], ["S", "1a", 0.897, 0.7982, 0.3184], ["S", "1a", 0.9043, 0.2882, 0.3981], ["S", "1a", 0.917, 0.8285, 0.8167], ["S", "1a", 0.9087, 0.3273, 0.8974]], "relaxed_in": "r²SCAN", "before_relaxation": {"source": "a calculated one from the Alexandria database", "space_group": "P1", "cell": {"a": 6.321, "b": 6.543, "c": 11.244, "alpha": 87.56, "beta": 89.96, "gamma": 62.07}, "sites": [["Fe", "1a", 0, 0, 0], ["Fe", "1a", 0.0154, 0.4629, 0.2151], ["Fe", "1a", 0.2882, 0.1907, 0.4872], ["Fe", "1a", 0.5247, 0.953, 0.7228], ["V", "1a", 0.0569, 0.8988, 0.4651], ["V", "1a", 0.2438, 0.7517, 0.2458], ["V", "1a", 0.3093, 0.6484, 0.7176], ["V", "1a", 0.4994, 0.4965, 0.4935], ["V", "1a", 0.5586, 0.4016, 0.961], ["V", "1a", 0.7443, 0.2503, 0.739], ["V", "1a", 0.7894, 0.6902, 0.9891], ["V", "1a", 0.8151, 0.1481, 0.2243], ["S", "1a", 0.1355, 0.5523, 0.5642], ["S", "1a", 0.1446, 0.0558, 0.6433], ["S", "1a", 0.1693, 0.5954, 0.0636], ["S", "1a", 0.1727, 0.0953, 0.1466], ["S", "1a", 0.3832, 0.3013, 0.8118], ["S", "1a", 0.3918, 0.807, 0.8949], ["S", "1a", 0.4058, 0.3384, 0.3181], ["S", "1a", 0.4241, 0.8428, 0.3981], ["S", "1a", 0.6374, 0.5545, 0.1478], ["S", "1a", 0.6383, 0.0603, 0.0662], ["S", "1a", 0.6627, 0.0882, 0.5641], ["S", "1a", 0.6726, 0.5952, 0.646], ["S", "1a", 0.8791, 0.8044, 0.3136], ["S", "1a", 0.9023, 0.309, 0.3962], ["S", "1a", 0.9049, 0.84, 0.8137], ["S", "1a", 0.9265, 0.329, 0.8961]]}}, "notes_on_the_results": {"notes": ["The crystal's relaxation moved far from the starting structure.", "Through its 6 S, Fe1 shares a face with 1 V, edges with 6 V, and corners with 4 Fe (Fe–S–Fe 120 to 129°) and 2 V. Through their 6 S, Fe2 and Fe4 each share faces with 2 V, edges with 1 Fe and 1 V, and corners with 2 Fe (Fe–S–Fe 120 to 129°) and 10 V. Through its 6 S, Fe3 shares faces with 2 V, edges with 2 Fe, and corners with 12 V. Through its 6 S, each V shares faces with 0 to 1 Fe and 0 to 1 V, edges with 0 to 2 Fe and 0 to 6 V, and corners with 2 to 6 Fe and 0 to 10 V (V–S–V 124 to 132°).", "Started from a learned potential's guess instead, DFT ends with 2 of the 28 atoms over 0.15 Å from the places that are given, by up to 0.29 Å for Fe, and with other spins. That is 48 meV lower for all 28 atoms together, though on another k-mesh.", "The FeS₂ in the mixture lies 11 meV per atom below its usual form, which is in space group Pa-3 (COD 7700358).", "Another structure of this formula, one from the Materials Project in space group C2/m, lies 4 meV per atom above the crystal, which counts as a tie, and has nearly the same volume.", "The band gap runs from the top of the valence bands at a point near k = (0.29, 0.5, −0.15) in the spin of the positive moments to the bottom of the conduction bands at the zone-boundary point k = (0.5, 0.5, 0) in the other. At their nearest, the two edges' k-points lie 0.25 Å⁻¹ apart. The least direct gap within one spin lies at a point near k = (0.31, 0.53, 0.27). Here k is in the reciprocal axes of the conventional cell."]}, "run_times": {"relaxation_and_ground_state": ["The learned potential PET-OMat, first guess at the structure, which DFT may not use (28 atoms): 14 s on 4 vCPUs (AMD EPYC).", "r²SCAN single point, 2 runs (28 atoms, 24 k-points, spin-polarised): 6.0 to 8.7 min each on 16 vCPUs (AMD EPYC).", "r²SCAN single point (28 atoms, 96 k-points, spin-polarised, light settings): 6.0 min on 32 vCPUs (AMD EPYC).", "r²SCAN relaxation, 24 runs (spin-polarised): from 74 s (28 atoms, 108 k-points, 2 steps) to 14 min (28 atoms, 256 k-points, 7 steps) on 16 vCPUs, summing to 2.3 h.", "r²SCAN single point, 177 runs: from 23 s (28 atoms, 80 k-points, light settings) to 8.1 min (28 atoms, 224 k-points, spin-polarised) on 16 vCPUs, summing to 4.9 h.", "r²SCAN single point, with its SCF unconverged (28 atoms, 96 k-points, spin-polarised, light settings): 5.8 min on 16 vCPUs (AMD EPYC).", "r²SCAN single point with band energies, 3 runs (28 atoms, 96 k-points, spin-polarised): from 69 s (bands at 30 k-points) to 2.2 min (bands at 134 k-points) on 16 vCPUs (AMD EPYC), summing to 4.7 min.", "Together these used 126 vCPU-hours."]}}